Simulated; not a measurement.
{"formula": "CaNi2RhGa4", "space_group": "R-3m", "property": "electric field gradients and quadrupole couplings", "method": {"name": "r²SCAN", "program": "our DFT code", "known_error": "In our tests on 74 crystals, 83 quadrupole couplings of various elements lay typically 10% from the measured ones, and within 25% four times in five, though small ones can be far off."}, "notes": ["The gradients are for atoms at rest. Vzz is the tensor's principal value of largest size. A coupling is the size of eQVzz/h, for the isotope's tabulated quadrupole moment Q (Stone, IAEA, INDC(NDS)-0833, 2021). A site's number counts its element's sites in the structure's order.", "The gradient at Ni is less sure than the known error says. In our repeats of gradients over 0.3 × 10²¹ V/m² that passed our other checks, our DFT code's and VASP's sizes differed by over a quarter at 17 of 48 sites of Ni and 12 of 44 of Ir, against 4% of all others."], "caution": "Some of these results are doubtful; see the notes after them.", "structure": {"cell": {"a": 4.056, "c": 27.459}, "sites": [["Ca", "3a", 0, 0, 0], ["Ni", "6c", 0, 0, 0.2265], ["Rh", "3b", 0, 0, 0.5], ["Ga", "6c", 0, 0, 0.1299], ["Ga", "6c", 0, 0, 0.4058]], "relaxed_in": "r²SCAN", "starting_structure": "a calculated one from the Alexandria database"}, "values": {"sites": {"Ca": {"Vzz_1e21_V_per_m2": 0.42, "asymmetry": 0.0, "isotope": "43Ca", "quadrupole_coupling_size_MHz": 0.413, "highest_NQR_line_MHz": 0.089}, "Ni": {"Vzz_1e21_V_per_m2": -0.74, "asymmetry": 0.0, "isotope": "61Ni", "quadrupole_coupling_size_MHz": 2.88, "highest_NQR_line_MHz": 1.44}, "Rh": {"Vzz_1e21_V_per_m2": -1.6, "asymmetry": 0.0}, "Ga1": {"Vzz_1e21_V_per_m2": 8.32, "asymmetry": 0.0, "Vzz_axis": "along c (towards a neighbouring Ni)", "isotope": "69Ga", "quadrupole_coupling_size_MHz": 34.4, "highest_NQR_line_MHz": 17.2}, "Ga2": {"Vzz_1e21_V_per_m2": -5.4, "asymmetry": 0.0, "Vzz_axis": "along c (towards a neighbouring Rh)", "isotope": "69Ga", "quadrupole_coupling_size_MHz": 22.3, "highest_NQR_line_MHz": 11.2}}}, "ground_state": {"method": "r²SCAN", "program": "our DFT code", "energy_above_hull_meV_per_atom": 80, "magnetic_order": "none"}, "notes_on_the_results": {"notes": ["By Löwdin's projections, Ga1's p orbital along the axis of Vzz holds 0.67 electrons, and the two across it 0.81 each on average; Ga2's p orbital along the axis of Vzz holds 0.89 electrons, and the two across it 0.75 each on average. These counts move charge from anions to cations, so they compare only between sites with like neighbours, and to about 0.03 electron. In our tests an imbalance of under 0.2 electron followed the gradient poorly.", "At Ca, Ni and Rh, a coarser mesh of k-points may change the gradient by up to a quarter, or by 0.04 × 10²¹ V/m² where it is small."]}, "run_times": {"this_property": ["Our DFT code, r²SCAN single point with electric field gradients, 2 runs (8 atoms): 10 s (1,728 k-points) and 18 s (3,267 k-points) on 16 vCPUs (AMD EPYC).", "Our DFT code, r²SCAN single point (8 atoms, 722 k-points): 27 s on 4 vCPUs (AMD EPYC).", "Together these used 9.3 vCPU-minutes."]}}